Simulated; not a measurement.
{"formula": "Cs3Ta(O2)4", "space_group": "I-42m", "property": "Seebeck coefficient against doping and temperature", "of": {"carriers": "electrons"}, "method": {"name": "Boltzmann equation at a constant relaxation time, on r²SCAN's bands with spin–orbit coupling", "program": "The DFT code and BoltzTraP2 26.3.1", "known_error": "In our only tests with gaps over 1 eV in r²SCAN, on three oxides and TiCoSb, whose gaps reach 2.2 eV, it fell short of all 14 measured coefficients, typically by a third."}, "notes": ["BoltzTraP2 interpolated the bands from 79 k-points that symmetry leaves distinct, and misses further points near the edges by about 1 meV.", "Each mass is that of one parabolic band with as many electrons and the same conductivity or Seebeck coefficient.", "The values without an axis are for grains of all orientations side by side.", "While one sign of carrier conducts, the coefficient depends on how the relaxation time changes with energy, and not on its length. The second set of values has scattering in proportion to the density of states, which in doped crystals missed measurements by more, nearly always falling short, and sometimes had the wrong sign.", "The highest power factor is sought among the dopings of 10¹⁷ to 10²¹ per cm³ that give the coefficient the carriers' own sign, and leave the Fermi level within 0.5 eV of the gap.", "Doping only moves the Fermi level in the static crystal's bands, which is crude at 10²¹ per cm³. Phonon drag and polarons are left out, and whether the crystal can be so doped or so heated isn't calculated.", "The remaining notes are on the crystal's structure and ground state.", "In a wide-gap oxide of Ti, V, Nb, Ta, Mo or W, the gap in r²SCAN is typically 0 to 15% below the measured edge of absorption, by our tests."], "structure": {"cell": {"a": 7.435, "c": 8.292}, "sites": [["Cs", "2a", 0, 0, 0], ["Cs", "4d", 0, 0.5, 0.25], ["Ta", "2b", 0, 0, 0.5], ["O", "8i", 0.1294, 0.1294, 0.3227], ["O", "8i", 0.1953, 0.1953, 0.4821]], "relaxed_in": "r²SCAN", "starting_structure": "a calculated one from the Materials Project"}, "values": {"net_doping_per_cm3": [1e+18, 1e+19, 1e+20, 1e+21], "seebeck_coefficient_microvolt_per_K": {"300 K": [-591, -393, -206, -69], "600 K": [-688, -490, -294, -120], "900 K": [-737, -539, -341, -153]}, "seebeck_coefficient_with_scattering_by_density_of_states_microvolt_per_K": {"300 K": [-526, -329, -146, -9], "600 K": [-618, -420, -226, -55], "900 K": [-674, -476, -279, -95]}, "seebeck_coefficient_by_axis_microvolt_per_K": {"a": {"300 K": [-580, -382, -193, -41], "600 K": [-661, -463, -267, -85], "900 K": [-710, -511, -314, -126]}, "c": {"300 K": [-598, -401, -214, -82], "600 K": [-702, -504, -309, -133], "900 K": [-749, -551, -353, -162]}}, "conductivity_over_relaxation_time_1e18_per_ohm_m_s": {"300 K": [0.021, 0.21, 2.1, 15], "600 K": [0.016, 0.16, 1.6, 12], "900 K": [0.012, 0.12, 1.2, 9.9]}, "conductivity_over_relaxation_time_by_axis_1e18_per_ohm_m_s": {"a": {"300 K": [0.013, 0.13, 1.2, 7.3], "600 K": [0.0086, 0.086, 0.82, 5.3], "900 K": [0.0056, 0.056, 0.54, 4.0]}, "c": {"300 K": [0.038, 0.38, 3.7, 32], "600 K": [0.032, 0.32, 3.1, 27], "900 K": [0.025, 0.25, 2.5, 22]}}, "fermi_level_above_the_conduction_band_bottom_eV": {"300 K": [-0.11, -0.05, 0.02, 0.13], "600 K": [-0.29, -0.17, -0.05, 0.11], "900 K": [-0.5, -0.32, -0.14, 0.07]}, "conductivity_mass_in_electron_masses": {"300 K": [1.3, 1.3, 1.4, 1.8], "600 K": [1.7, 1.7, 1.8, 2.3], "900 K": [2.3, 2.3, 2.4, 2.8]}, "seebeck_mass_in_electron_masses": {"300 K": [2.1, 2.1, 2.2, 2.4], "600 K": [2.2, 2.3, 2.3, 2.2], "900 K": [2.2, 2.2, 2.2, 2.1]}, "highest_power_factor_over_relaxation_time_1e10_W_per_m_K2_s": {"300 K": 9.8, "600 K": 20, "900 K": 24}, "doping_at_that_power_factor_per_cm3": {"300 K": 3e+20, "600 K": 5e+20, "900 K": 7e+20}, "seebeck_coefficient_at_that_power_factor_microvolt_per_K": {"300 K": -138, "600 K": -168, "900 K": -183}, "gap_of_these_bands_eV": 3.9}, "ground_state": {"method": "r²SCAN", "program": "dft", "energy_above_hull_meV_per_atom": 102, "magnetic_order": "none"}, "notes_on_the_results": {"notes": ["The bands have a gap of 3.90 eV, against a gap of 3.90 eV without spin–orbit coupling.", "Within 0.3 eV of their bottom, the conduction bands have minima at a point near k = (0, 0, 0.58) (2 valleys) and at a point near k = (0.04, 0.04, 0.86) (2 valleys, 0.27 eV higher). Here k is in the reciprocal axes of the conventional cell. Valleys with a barrier of under 15 meV between them count as one."]}, "run_times": {"this_property": ["r²SCAN+SOC single point with band energies, 3 runs (12 atoms, 45 k-points): from 10 s (bands at 10 k-points) to 34 s (bands at 82 k-points) on 16 vCPUs (Intel Xeon), summing to 76 s.", "BoltzTraP2, band interpolation and Boltzmann transport (12 atoms, 18 bands, 79 irreducible k-points): 9 s on 4 vCPUs (AMD EPYC).", "BoltzTraP2, band interpolation and search for valleys (12 atoms, 18 bands, 79 irreducible k-points): 3 s on 4 vCPUs (AMD EPYC).", "Together these used 21 vCPU-minutes."]}}